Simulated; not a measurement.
{"formula": "Sn2AsP", "space_group": "Amm2", "property": "Bader charges", "method": {"name": "r²SCAN, with Bader's analysis of the density", "program": "our DFT code", "known_error": "In our tests on over 100 crystals, our DFT code's and VASP's mean charges of an element differed by 0.01 e in the median, and by about 0.3 e at most, in perchlorates, where our DFT code's match a calculation with all the electrons."}, "notes": ["A Bader charge is not an oxidation state: in a salt it's usually smaller, and in an alloy it also counts how the atoms share the space.", "Our own script averages the atoms' charges, and gives any maximum of the density on a bond between two like atoms of a non-metal or metalloid to those atoms.", "Electrons between the atoms, as in an electride, count as an atom's unless the density has a maximum there.", "The values leave out spin–orbit coupling."], "structure": {"cell": {"a": 5.516, "b": 5.525, "c": 6.216}, "sites": [["Sn", "2a", 0, 0, 0], ["Sn", "2b", 0.5, 0, 0.4815], ["As", "2a", 0, 0, 0.5658], ["P", "2b", 0.5, 0, 0.0613]], "relaxed_in": "r²SCAN", "starting_structure": "a calculated one from the Alexandria database"}, "values": {"mean_charges_e": {"Sn": 0.8, "As": -0.73, "P": -0.88}, "mean_basin_volumes_Å3": {"Sn": 21.9, "As": 25.8, "P": 25.1}}, "ground_state": {"method": "r²SCAN", "program": "our DFT code", "energy_above_hull_meV_per_atom": 38, "magnetic_order": "none"}, "run_times": {"this_property": ["Our DFT code, r²SCAN single point with Bader charges (4 atoms, 2,304 k-points): 39 s on 4 vCPUs (AMD EPYC)."]}}